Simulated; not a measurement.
{"formula": "ScZr2In", "space_group": "P4/mmm", "property": "relaxed structure and formation energy", "method": {"name": "r²SCAN", "program": "dft", "known_error": "On alloys and other crystals with few anions or none in our tests, it missed measured formation enthalpies by 0.05 eV per atom and volumes by 1.5% on average. Its competing phases and elements may have used any of our builds. Put on one zero, their energies agreed within 0.13 meV per atom in nine of ten, but about one magnetic run in fifty ended in another state."}, "notes": ["A learned potential took the relaxation's first steps, and DFT finished it. No distortion of lower symmetry was looked for, except any that an order of spins or orbitals brings, so the crystal may be unstable against one.", "The hull is built from a list of measured and predicted phases of these elements, in the same method. Most of those were relaxed by a learned potential and then loosely by DFT, which in a few left the potential's cell as it was.", "In our tests the cohesive energies of 22 transition metals missed by 0.4 eV per atom on average, and a compound carries its elements' errors in proportion.", "The states at the Fermi level are averaged over about 0.1 eV.", "The formation energy is relative to hcp Sc (ferromagnetic in r²SCAN, unlike the real metal; the moments lower that metal by about 40 meV per Sc atom), ω-Zr (lower in r²SCAN than its usual form) and tetragonal In."], "caution": "Some of these results are doubtful; see the notes after them.", "structure": {"cell": {"a": 4.443, "c": 4.551}, "sites": [["Sc", "1a", 0, 0, 0], ["Zr", "2e", 0, 0.5, 0.5], ["In", "1c", 0.5, 0.5, 0]], "relaxed_in": "r²SCAN", "before_relaxation": {"source": "a calculated one from the Alexandria database", "space_group": "P4/mmm", "cell": {"a": 4.45, "c": 4.528}, "sites": [["Sc", "1a", 0, 0, 0], ["Zr", "2e", 0, 0.5, 0.5], ["In", "1c", 0.5, 0.5, 0]]}}, "values": {"formation_energy_eV_per_atom": -0.289, "energy_above_hull_meV_per_atom": 40, "cohesive_energy_eV_per_atom": 4.74, "band_gap_eV": 0.0, "states_at_fermi_level_per_eV_per_atom": 0.89, "unenhanced_sommerfeld_coefficient_mJ_per_K2_per_mol_of_atoms": 2.09, "density_g_per_cm3": 6.33, "volume_Å3_per_atom": 22.46, "magnetic_order": "antiferromagnetic", "kind_of_order_is_decided_in_this_method": true, "net_moment_μB_per_formula_unit": 0.0, "dimensions_of_bonding": 3, "is_polar": false, "nearest_neighbours_Å": {"Sc–In": 3.14, "Zr–Zr": 3.14}, "neighbours": {"Sc": "4 In at 3.14 Å and 8 Zr at 3.18 Å [cuboctahedron]", "Zr": "4 Zr at 3.14 Å, 4 Sc at 3.18 Å and 4 In at 3.18 Å [cuboctahedron]", "In": "4 Sc at 3.14 Å and 8 Zr at 3.18 Å [cuboctahedron]"}, "lowest_mixture_of_other_formulas": [{"formula": "Zr3In", "space_group": "Pm-3m", "share_of_atoms": 0.526, "formation_energy_eV_per_atom": -0.298, "structure_is_from": "the Materials Project"}, {"formula": "Sc2In", "space_group": "P6_3/mmc", "share_of_atoms": 0.355, "formation_energy_eV_per_atom": -0.477, "structure_is_from": "the Materials Project"}, {"formula": "ScZr8", "space_group": "P6/mmm", "share_of_atoms": 0.118, "formation_energy_eV_per_atom": -0.02, "structure_is_by_analogy": true}], "energy_above_that_mixture_meV_per_atom": 40}, "notes_on_the_results": {"notes": ["Another structure of this formula, one from Alexandria in space group I4/mmm, lies 5 meV per atom below the crystal. That structure has a formation energy of −0.294 eV per atom and 22.5 Å³ per atom, and is listed with 4 atoms in its primitive cell. On its own mesh of k-points, that structure's gap is zero in r²SCAN.", "DFT often gives a metal weak moments that the real one lacks, so this one's may not be real."]}, "run_times": {"relaxation_and_ground_state": ["The learned potential PET-MAD, first guess at the structure, which DFT may not use (4 atoms): 10 s on 4 vCPUs (AMD EPYC).", "r²SCAN single point, 12 runs: from 5 s (4 atoms, 360 k-points, light settings) to 44 s (8 atoms, 180 k-points, spin-polarised, light settings) on 4 vCPUs (AMD EPYC), summing to 2.9 min.", "r²SCAN single point (8 atoms, 1,210 k-points, spin-polarised): 23 s on 16 vCPUs (AMD EPYC).", "r²SCAN relaxation, 2 runs (4 atoms): 10 s (392 k-points, 4 steps) and 11 s (400 k-points, 5 steps) on 4 vCPUs (AMD EPYC).", "r²SCAN relaxation, 2 runs (4 steps): 10 s (4 atoms, 2,420 k-points) and 21 s (8 atoms, 1,210 k-points, spin-polarised) on 16 vCPUs (AMD EPYC).", "r²SCAN single point with band energies (8 atoms, 1,210 k-points, bands at 126 k-points, spin-polarised): 31 s on 16 vCPUs (AMD EPYC).", "Together these used 36 vCPU-minutes."]}}